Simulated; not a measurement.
{"material": "amorphous SiO₂/largely crystalline HfO₂ with an oxide layer of 75% Ge and 25% Dy", "family": "dipole layers between amorphous silica and largely crystalline hafnia", "design": {"dopant": "Dy", "codopant": "Ge", "share": 75}, "added_cations_1e14_per_cm2": {"Dy": 1.81, "Ge": 5.44}, "method": "Learned potentials made this structure. NEP89 quenched the two films, and PET-MAD relaxed them, and then, with every mass set to 25 u, melted the middle of the stack at 5000 K, held it at 3200 K for 4.5 ps, cooled it to 1400 K in 9 ps and then to 100 K, and relaxed it. r²SCAN in our DFT code at 500 eV (PAW, Γ point, dipole correction) then relaxed it for up to 12 steps, towards 0.12 eV/Å. Atoms tagged 0 stayed where the potentials put them, and those tagged 2 moved as one body. The undoped stacks' and crystalline oxides' values were calculated beforehand in our DFT code, with the same PAW files. A threshold shift is the vacuum step of a blank, which is the same stack with a layer of HfO₂, less this stack's. The learned potential is poor for open 4f shells, so it melted Y in place of Dy, and only the DFT relaxation tells the two apart. There Dy is trivalent, with its 4f electrons held in the core, so their levels are left out of the gap.", "check_against_measurements": "This method missed its check: for six elements, differences between mean shifts were 0.32 V off, where 0.25 was allowed and predicting no change gives 0.44. That supports a large change's direction, and not its size. The other quantities are unchecked. Measured with Dy alone, in other stacks: about −0.25 V from a 1 nm cap, of which an unknown share reached the interface (Van Elshocht et al., Journal of Vacuum Science and Technology B 27, 209, 2009). No measured shift was compared for Ge.", "limits": "There is no silicon channel, gate metal or fixed charge, and the layer was put at the interface by hand. The potentials have no explicit long-range electrostatics. PET-MAD's energies favour large dipoles more than r²SCAN's do, so it probably exaggerates differences between layers. The slab's free faces can set its gap. The melt's height is fixed by an assumed volume for each oxide, which the added thickness mostly repeats.", "note": "This is one small glass. Its step scatters from glass to glass by 0.6 to 1.2 V, depending on the layer, so only the mean of many is a prediction. A state's shares are as our DFT code divides it among the atoms, and another division would give other shares.", "caution": "Some of these results are doubtful; see the notes after them.", "zero_of_the_shifts": "The blank only adds HfO₂ to HfO₂, which should shift nothing, yet its vacuum step lies 0.26 ± 0.05 V from that of the stack with no layer, for an unknown cause. So the zero of these shifts is unsure by about that much, and those from the blank were mostly more negative than the measured ones. This layer's mean shift is negative from the blank and positive from the stack with no layer, so the calculation doesn't show which way it moves a threshold.", "threshold_shift_of_all_cells_V": {"mean": -0.14, "standard_error": 0.072, "cells": 127, "mean_from_the_stack_with_no_layer": 0.128}, "r2SCAN": {"vacuum_step_hafnia_less_silica_eV": -1.531, "slab_gap_eV": 3.745, "highest_filled_state_shares": {"O": 0.92, "Si": 0.0, "Hf": 0.07, "Dy": 0.0, "Ge": 0.0}, "lowest_empty_state_shares": {"O": 0.48, "Si": 0.0, "Hf": 0.5, "Dy": 0.0, "Ge": 0.02}, "threshold_shift_V": -0.144, "largest_force_left_eV_per_angstrom": 0.199, "dopants": {"Dy": {"effective_coordination_number": 4.33, "oxygen_bond_angstrom": 2.21, "share_of_its_oxygens_on_Si": 0.3, "share_of_its_oxygens_on_Hf": 0.5}, "Ge": {"effective_coordination_number": 3.95, "oxygen_bond_angstrom": 1.75, "share_of_its_oxygens_on_Si": 0.32, "share_of_its_oxygens_on_Hf": 0.37}}, "Si_O_Si_bridges": 41, "oxygens_on_one_Si": 14, "O_O_bonds": 0}, "structure_from_the_learned_potentials": {"cell_angstrom": [10.5, 10.5, 29.0], "elements": "O O O Si O O O Si Si Si O O O O Si O O O O O O O O O O Si Si O O O Si Si O Si O O Si O O O Si Si Si O Si O O Si O O O O O O O O Si O Si O O Si Si O Si O Si Si O Si O O O Hf O O Hf O O Hf O O O Hf O O Hf Hf Hf O O Hf Hf O O O Hf Hf O O O O O O O Hf O Hf Hf Hf O O O O O O O Hf O O Hf O O Hf O Hf O O O Hf Hf O Hf O O O O O O O O Hf Hf O O O Dy O Ge O O Ge Ge O Dy O O O O Ge Ge O O O O Ge O", "tags": "10011101101011011000001010011010111000100000101001110010001011000011011122122111111212222111221121222212211112121222111122112111111121211222212111111111111111111111111", "positions_angstrom": [[7.388, 0.604, 11.922], [8.244, 7.063, 5.042], [1.873, 1.411, 6.861], [2.398, 1.205, 13.168], [3.333, 8.334, 11.693], [2.282, 6.201, 10.061], [1.326, 9.439, 7.13], [6.312, 5.189, 10.377], [9.963, 2.652, 9.5], [7.905, 9.722, 8.337], [9.036, 2.787, 12.537], [9.821, 8.393, 6.32], [8.543, 8.724, 11.796], [1.822, 0.587, 14.532], [4.308, 3.884, 6.25], [0.718, 8.696, 11.77], [5.864, 3.646, 9.933], [9.495, 9.501, 8.667], [7.973, 9.884, 5.127], [5.726, 4.216, 5.527], [7.394, 2.097, 5.394], [3.8, 10.243, 7.355], [9.877, 0.299, 12.6], [7.485, 3.846, 7.444], [7.255, 5.783, 9.187], [7.238, 3.66, 5.831], [0.405, 1.994, 6.61], [0.72, 3.002, 10.406], [7.156, 5.462, 11.761], [1.698, 5.361, 7.597], [4.657, 8.267, 12.637], [2.68, 9.256, 7.978], [3.35, 3.844, 10.297], [2.122, 9.329, 11.201], [9.068, 1.526, 10.252], [7.784, 0.582, 7.457], [1.443, 4.853, 6.067], [3.001, 4.612, 5.556], [0.991, 5.022, 14.026], [8.394, 4.509, 5.052], [8.338, 4.94, 8.302], [3.43, 1.327, 7.251], [1.965, 6.646, 8.536], [0.536, 7.417, 8.593], [7.246, 9.597, 11.322], [4.382, 4.26, 7.854], [9.225, 4.149, 9.416], [0.031, 8.687, 7.723], [7.431, 8.528, 7.299], [2.303, 9.515, 9.578], [4.281, 9.121, 13.954], [5.894, 8.933, 11.857], [0.649, 3.451, 5.974], [0.347, 5.81, 5.263], [7.085, 9.668, 9.704], [4.195, 2.248, 6.163], [9.213, 5.822, 5.578], [9.158, 5.789, 7.205], [3.647, 7.692, 16.797], [9.852, 1.128, 5.73], [7.586, 6.938, 14.459], [9.896, 9.158, 12.646], [8.248, 0.815, 5.903], [3.086, 7.684, 7.918], [8.273, 8.459, 5.884], [10.147, 2.132, 8.006], [3.394, 5.345, 10.88], [4.406, 3.335, 9.199], [3.798, 1.894, 8.723], [8.843, 1.345, 11.871], [2.72, 8.753, 16.026], [4.872, 5.955, 10.562], [9.18, 1.086, 21.682], [5.256, 9.922, 22.383], [10.399, 6.283, 16.378], [3.982, 2.78, 23.58], [5.455, 6.243, 22.07], [4.727, 6.448, 19.803], [9.472, 8.019, 21.217], [2.169, 0.669, 19.8], [8.404, 1.359, 18.975], [6.086, 2.529, 19.789], [8.922, 4.584, 14.921], [2.876, 7.805, 23.327], [9.906, 8.179, 17.95], [1.088, 4.456, 21.887], [5.349, 2.71, 22.04], [7.809, 1.043, 23.218], [0.418, 6.452, 21.87], [6.432, 0.064, 14.606], [4.334, 4.51, 18.272], [6.574, 0.534, 19.404], [2.635, 4.459, 23.19], [3.436, 9.76, 23.775], [8.88, 3.774, 21.308], [7.16, 7.036, 21.045], [0.017, 2.654, 22.147], [2.245, 0.156, 16.494], [6.055, 8.191, 22.872], [6.904, 6.03, 23.568], [3.842, 4.363, 21.545], [6.37, 4.428, 21.663], [9.344, 3.669, 18.186], [8.77, 9.564, 23.181], [1.181, 8.4, 22.417], [0.701, 6.558, 18.371], [1.534, 4.682, 18.515], [3.714, 8.409, 19.642], [7.898, 3.584, 19.516], [8.03, 7.664, 22.742], [0.918, 2.345, 20.12], [9.178, 2.713, 23.7], [7.211, 5.394, 19.1], [1.504, 2.789, 23.752], [1.606, 6.214, 23.631], [1.16, 0.797, 22.212], [2.558, 9.567, 20.746], [8.248, 7.258, 19.351], [8.408, 9.845, 16.397], [4.878, 8.162, 17.815], [10.267, 9.893, 21.619], [3.909, 7.833, 21.669], [0.288, 10.208, 19.737], [3.159, 5.121, 19.722], [6.193, 0.1, 23.958], [5.708, 6.042, 17.747], [7.513, 7.135, 17.322], [6.428, 4.175, 16.784], [2.684, 1.955, 18.02], [9.437, 10.237, 18.251], [0.64, 2.866, 18.109], [7.872, 9.353, 19.316], [7.942, 4.356, 23.066], [0.42, 0.824, 17.332], [6.473, 0.982, 21.654], [1.874, 6.658, 20.284], [9.865, 6.089, 19.763], [6.703, 2.795, 23.548], [9.334, 6.089, 23.078], [3.859, 0.984, 21.704], [4.06, 6.071, 23.589], [8.816, 7.764, 15.78], [2.735, 1.179, 23.351], [5.284, 9.659, 20.223], [9.808, 8.55, 14.159], [1.84, 2.768, 12.985], [0.084, 4.058, 12.057], [4.411, 6.425, 16.159], [7.219, 0.618, 16.047], [4.088, 0.808, 15.928], [0.849, 3.396, 16.16], [6.601, 5.946, 13.394], [2.605, 4.183, 13.829], [6.388, 4.338, 14.079], [4.429, 2.849, 16.9], [2.629, 7.148, 18.025], [2.934, 5.22, 12.428], [2.854, 9.931, 18.352], [5.09, 6.788, 13.144], [7.427, 3.802, 15.392], [4.716, 0.23, 14.397], [6.172, 0.907, 17.434], [2.187, 0.321, 11.834], [3.595, 3.765, 15.112], [4.049, 1.369, 13.26], [0.045, 4.74, 15.515], [7.934, 2.131, 15.543]]}, "structure_after_r2SCAN": {"cell_angstrom": [10.5, 10.5, 29.0], "elements": "O O O Si O O O Si Si Si O O O O Si O O O O O O O O O O Si Si O O O Si Si O Si O O Si O O O Si Si Si O Si O O Si O O O O O O O O Si O Si O O Si Si O Si O Si Si O Si O O O Hf O O Hf O O Hf O O O Hf O O Hf Hf Hf O O Hf Hf O O O Hf Hf O O O O O O O Hf O Hf Hf Hf O O O O O O O Hf O O Hf O O Hf O Hf O O O Hf Hf O Hf O O O O O O O O Hf Hf O O O Dy O Ge O O Ge Ge O Dy O O O O Ge Ge O O O O Ge O", "tags": "10011101101011011000001010011010111000100000101001110010001011000011011122122111111212222111221121222212211112121222111122112111111121211222212111111111111111111111111", "positions_angstrom": [[7.174, 0.713, 11.818], [8.244, 7.063, 5.042], [1.873, 1.411, 6.861], [2.13, 1.482, 12.886], [3.141, 8.71, 11.93], [2.246, 6.236, 10.071], [1.326, 9.439, 7.13], [6.27, 5.256, 10.344], [9.908, 2.656, 9.488], [7.905, 9.722, 8.337], [8.735, 2.953, 12.406], [9.821, 8.393, 6.32], [8.393, 8.864, 11.738], [1.574, 0.774, 14.21], [4.308, 3.884, 6.25], [0.554, 8.899, 11.635], [5.84, 3.687, 9.957], [9.495, 9.501, 8.667], [7.973, 9.884, 5.127], [5.726, 4.216, 5.527], [7.394, 2.097, 5.394], [3.8, 10.243, 7.355], [9.673, 0.503, 12.492], [7.485, 3.846, 7.444], [7.262, 5.801, 9.172], [7.238, 3.66, 5.831], [0.405, 1.994, 6.61], [0.586, 3.0, 10.491], [7.056, 5.62, 11.741], [1.698, 5.361, 7.597], [4.571, 8.554, 12.666], [2.68, 9.256, 7.978], [3.304, 3.873, 10.258], [1.975, 9.546, 11.155], [8.884, 1.597, 10.155], [7.784, 0.582, 7.457], [1.443, 4.853, 6.067], [3.001, 4.612, 5.556], [0.904, 5.394, 13.741], [8.394, 4.509, 5.052], [8.338, 4.94, 8.302], [3.43, 1.327, 7.251], [1.965, 6.646, 8.536], [0.536, 7.417, 8.593], [7.09, 9.702, 11.235], [4.382, 4.26, 7.854], [9.237, 4.193, 9.421], [0.031, 8.687, 7.723], [7.431, 8.528, 7.299], [2.302, 9.537, 9.558], [4.608, 9.498, 13.983], [5.711, 9.039, 11.652], [0.649, 3.451, 5.974], [0.347, 5.81, 5.263], [7.002, 9.725, 9.627], [4.195, 2.248, 6.163], [9.213, 5.822, 5.578], [9.158, 5.789, 7.205], [3.526, 8.051, 16.474], [9.852, 1.128, 5.73], [7.464, 7.236, 14.324], [9.755, 9.376, 12.516], [8.248, 0.815, 5.903], [3.086, 7.684, 7.918], [8.273, 8.459, 5.884], [10.147, 2.132, 8.006], [3.389, 5.377, 10.834], [4.395, 3.343, 9.203], [3.798, 1.894, 8.723], [8.602, 1.498, 11.767], [2.531, 9.028, 15.667], [4.83, 6.021, 10.434], [8.976, 1.595, 21.364], [5.053, 10.431, 22.065], [10.233, 6.682, 16.13], [3.779, 3.289, 23.263], [5.252, 6.752, 21.753], [4.576, 6.943, 19.507], [9.277, 8.52, 20.91], [1.956, 1.158, 19.477], [8.25, 1.86, 18.573], [5.922, 3.01, 19.433], [8.859, 4.904, 14.575], [2.672, 8.314, 23.009], [9.762, 8.669, 17.596], [0.884, 4.965, 21.57], [5.146, 3.219, 21.722], [7.606, 1.552, 22.901], [0.215, 6.961, 21.552], [6.211, 1.2, 14.34], [4.209, 4.985, 17.992], [6.443, 1.015, 19.145], [2.432, 4.968, 22.872], [3.233, 10.269, 23.458], [8.657, 4.264, 20.966], [6.959, 7.569, 20.737], [-0.186, 3.163, 21.83], [2.031, 0.398, 16.135], [5.852, 8.7, 22.554], [6.701, 6.539, 23.25], [3.638, 4.872, 21.227], [6.167, 4.937, 21.346], [9.245, 4.222, 17.853], [8.566, 10.073, 22.863], [0.978, 8.909, 22.1], [0.561, 7.046, 18.087], [1.365, 5.174, 18.223], [3.537, 8.907, 19.322], [7.733, 4.082, 19.106], [7.827, 8.173, 22.424], [0.656, 2.817, 19.825], [8.975, 3.222, 23.382], [7.08, 5.92, 18.884], [1.301, 3.298, 23.435], [1.403, 6.723, 23.314], [0.956, 1.306, 21.894], [2.413, 10.082, 20.44], [8.104, 7.768, 19.113], [8.181, 10.277, 16.092], [4.708, 8.616, 17.486], [10.064, 10.402, 21.301], [3.706, 8.342, 21.351], [0.091, 10.659, 19.428], [3.001, 5.62, 19.389], [5.99, 0.609, 23.64], [5.57, 6.511, 17.536], [7.336, 7.636, 17.124], [6.492, 4.529, 16.764], [2.611, 2.526, 17.978], [9.292, 10.742, 17.913], [0.512, 3.362, 17.822], [7.779, 9.883, 19.071], [7.738, 4.865, 22.748], [0.346, 1.292, 17.071], [6.269, 1.49, 21.336], [1.712, 7.174, 19.971], [9.724, 6.597, 19.48], [6.5, 3.304, 23.231], [9.131, 6.598, 22.76], [3.656, 1.492, 21.387], [3.857, 6.58, 23.272], [8.662, 8.164, 15.616], [2.532, 1.688, 23.033], [5.127, 10.142, 19.896], [9.73, 8.824, 14.037], [1.581, 3.048, 12.89], [-0.232, 4.252, 11.952], [4.331, 6.793, 15.883], [7.088, 1.137, 15.822], [3.81, 1.182, 15.696], [0.766, 3.836, 15.865], [6.455, 6.197, 13.334], [2.453, 4.401, 13.729], [6.248, 4.628, 14.102], [4.354, 3.182, 16.802], [2.521, 7.527, 17.726], [3.116, 5.317, 12.402], [2.625, 10.356, 18.026], [4.952, 7.051, 13.104], [7.43, 4.163, 15.317], [4.566, 0.714, 14.181], [5.964, 1.325, 17.173], [1.9, 0.615, 11.552], [3.451, 3.99, 15.009], [3.776, 1.621, 12.944], [-0.057, 5.181, 15.232], [8.071, 2.554, 15.599]]}, "notes_on_the_results": {"known_limit": "Where our DFT code holds a lanthanide's 4f shell in the core, it uses pslibrary's PAW files with an added f projector. That projector was set by agreement with VASP, so a repeat in VASP isn't wholly independent. "}, "run_times": ["melt and quench of 2 cells with the learned potential PET-MAD, 64 runs (167 atoms): 2,056 to 4,812 s each on 4 vCPUs (AMD EPYC, Intel Xeon).", "r²SCAN relaxation in our DFT code, 127 runs (167 atoms): 103 to 2,742 s each on 16 vCPUs (AMD EPYC, Intel Xeon).", "HSE06 single point in our DFT code, 4 runs (167 atoms): 572 to 2,752 s each on 16 vCPUs (AMD EPYC, Intel Xeon)."]}